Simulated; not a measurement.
{"formula": "NbAu2", "space_group": "P6/mmm", "property": "an error bar on a formation energy", "method": {"name": "BEEF-vdW's ensemble, starting from the crystal as relaxed in r²SCAN", "program": "VASP 6.6.1", "settings": {"compare": "elements"}, "run_in": "BEEF-vdW", "as_run": ["Energies in BEEF-vdW, by VASP. Each spread is one standard deviation over its ensemble of functionals, with the structures and densities held.", "The crystal was relaxed again in BEEF-vdW, without spin, as its ground state had no moments, and its volume grew by 4.1%."], "by_quantity": ["formation energy: BEEF-vdW, with its ensemble's spread"], "in_general": "The crystal, its elements and competing phases are relaxed in BEEF-vdW, a trained functional with an ensemble of variants (Wellendorff et al., 2012). Of our 124 nonmagnetic compounds, 65% had a measured enthalpy within one spread. BEEF-vdW's formation enthalpies were 0.18 eV per atom too shallow for insulators, 0.12 for carbides, nitrides and borides, and about right for intermetallics. The spread misses errors that all variants share, as in NiO. VASP gives the energies, their parts, forces and stresses, and ASE makes the ensemble's members from the parts. Our own scripts step the structures to their minima, take differences between phases, and work out the members' spread and shares."}, "notes": ["Energies in BEEF-vdW, by VASP. Each spread is one standard deviation over its ensemble of functionals, with the structures and densities held.", "It wasn't set against any competing phase."], "structure": {"cell": {"a": 4.662, "c": 2.743}, "sites": [["Nb", "1a", 0, 0, 0], ["Au", "2d", "1/3", "2/3", 0.5]], "relaxed_in": "r²SCAN", "starting_structure": "a measured one from the Crystallography Open Database"}, "values": {"formation_energy_in_BEEF-vdW_in_eV_per_atom": -0.058, "spread_of_the_formation_energy_over_BEEF-vdW's_ensemble_in_eV_per_atom": 0.166}, "notes_on_the_results": {"notes": ["The crystal was relaxed again in BEEF-vdW, without spin, as its ground state had no moments, and its volume grew by 4.1%.", "Formation energy: −0.058 eV per atom, with a spread of 0.166, from bcc Nb (space group Im-3m) and fcc Au (space group Fm-3m)."], "on_the_method": {"uncertainty_of_the_calculation": {"formation energy": "0.17 eV per atom"}}}, "run_times": {"this_calculation": ["VASP, BEEF-vdW single point (3 atoms, 112 k-points, light settings): 14 s on 16 vCPUs (Intel Xeon).", "The learned potential PET-OMat, finite-difference Hessian to precondition DFT's relaxation, 2 runs (3 atoms): 10 s each on 4 vCPUs (AMD EPYC).", "VASP, BEEF-vdW relaxation, 2 runs (3 atoms, 4 steps): 79 s (539 k-points) and 2.5 min (2,299 k-points) on 16 vCPUs (AMD EPYC).", "VASP, BEEF-vdW single point with its error ensemble, 3 runs: from 13 s (1 atom, 18×18×18 k-mesh) to 51 s (3 atoms, 2,299 k-points) on 16 vCPUs (AMD EPYC), summing to 86 s.", "Together these used 89 vCPU-minutes."]}}